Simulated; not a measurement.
{"formula": "CuZn2F6", "space_group": "P4_2/mnm", "property": "altermagnetism and spin splitting", "method": {"name": "r²SCAN+U (U = 3 eV on Cu)", "program": "dft", "known_error": "Its classing of a given order agreed with a second analysis for all 137 antiferromagnets in our tests, so it is as sure as the calculated order and structure."}, "notes": ["In the calculated order, spins are opposed in half of the Cu–Cu pairs at 4.62 Å and in half at 5.80 Å. The real crystal's pattern can be another.", "The remaining notes are on the crystal's structure and ground state.", "In our tests on five chlorides and bromides, the gap in r²SCAN with a U was up to 1.5 eV too narrow. We have tested no fluoride, whose gap may be several eV too narrow.", "r²SCAN+U can choose the wrong magnetic order, or give one to a crystal that really has none."], "structure": {"cell": {"a": 4.622, "c": 9.585}, "sites": [["Cu", "2a", 0, 0, 0], ["Zn", "4e", 0, 0, 0.3326], ["F", "4f", 0.2944, 0.2944, 0], ["F", "8j", 0.3006, 0.3006, 0.3316]], "relaxed_in": "r²SCAN+U (U = 3 eV on Cu)", "starting_structure": "a calculated one from the Alexandria database"}, "values": {"is_altermagnet": false, "largest_spin_moment_within_a_sphere_μB": 0.82, "best_other_order_less_best_altermagnet_meV_per_magnetic_atom": -1.4}, "ground_state": {"method": "r²SCAN+U", "program": "dft", "energy_above_hull_meV_per_atom": 12, "magnetic_order": "antiferromagnetic"}, "notes_on_the_results": {"notes": ["It isn't an altermagnet, since a translation takes one spin's atoms to the other's, which makes the two spins' bands the same at every k-point. Of the orders that were searched, the best altermagnet lies 1.4 meV per Cu higher. That compares the best order of each sort on the structure and k-points of the search's rougher runs, and so leaves out what each gains by relaxing."]}}